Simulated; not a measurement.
{"formula": "Rb2PuCl6", "space_group": "Cmc2_1", "property": "magnetic ordering temperature, exchange couplings and magnons", "method": {"name": "r²SCAN+U (U = 1 eV on Pu) fit to collinear orders' energies, with a classical Monte Carlo", "program": "The DFT code and UppASD 6.0.2", "known_error": "Our tests had too few crystals with such spins to give its error."}, "notes": ["These values belong to the calculated collinear order, which may well not be the real one, and another order would have others.", "The couplings are from the energies of collinear orders, with the relaxed crystal held. 12 runs were made, in cells of up to 36 atoms. The k-meshes have 9 to 18 points.", "The Curie–Weiss temperature is much rougher than an ordering temperature, and can have the wrong sign where couplings compete.", "With the same couplings, quantum spins S would have mean-field and Curie–Weiss temperatures (S + 1)/S times as large as these classical ones.", "With a U the couplings and magnons may still be too strong. Classical spins order too low, which can hide that in the temperature.", "The remaining notes are on the crystal's structure and ground state.", "An order of f orbitals can distort a crystal far more here than it really does.", "r²SCAN+U can choose the wrong magnetic order, or give one to a crystal that really has none."], "caution": "Some of these results are doubtful; see the notes after them.", "values": {"curie_temperature_K": null}, "structure": {"cell": {"a": 7.336, "b": 12.961, "c": 11.817}, "sites": [["Rb", "4a", 0, 0.0021, 0], ["Rb", "4a", 0, 0.3382, 0.2476], ["Pu", "4a", 0, 0.3297, 0.8634], ["Cl", "4a", 0, 0.1642, 0.7389], ["Cl", "4a", 0, 0.488, 0.9986], ["Cl", "8b", 0.2442, 0.076, 0.2516], ["Cl", "8b", 0.244, 0.2387, 0.9877]], "relaxed_in": "r²SCAN+U (U = 1 eV on Pu)", "starting_structure": "a calculated one from the Materials Project"}, "ground_state": {"method": "r²SCAN+U", "program": "dft", "energy_above_hull_meV_per_atom": 0, "magnetic_order": "ferromagnetic", "kind_of_order_is_decided_in_this_method": false}, "notes_on_the_results": {"notes": ["Because of the f moments of Pu, none of the figures below is given as a value.", "They are fitted to E = −Σ J e·e over pairs of unit vectors, so a positive J favours parallel spins. There are 4 couplings, out to 7.4 Å, which take in those of longer bonds. The fit misses the energies by 0.00 meV per spin, where those energies span 0.48 meV per spin. The spins are Pu 4.0 μB, by the orders' net moments. Spin–orbit coupling is left out, and the functional describes the f moments of Pu badly, so what follows may be far from the truth.", "The chief couplings in meV, each with the first atom's number of such neighbours: Pu–Pu +0.01 (4 at 7.25 Å), −0.11 (2 at 7.34 Å), +0.04 (2 at 7.38 Å), +0.09 (4 at 7.45 Å).", "All of one atom's couplings add up to: Pu +0.24 meV.", "Cooled in UppASD, the model ends in a spiral with a period of about 20 Å, 0.08 meV per spin below this order. That gain is 39.5% of the cooled state's energy. In that state the Pu–Pu pairs at 7.34 Å that are parallel in this order have a mean cosine of −0.65, and the Pu–Pu pairs at 7.45 Å that are parallel in this order have a mean cosine of +0.42.", "In a classical Monte Carlo (UppASD) the cooled state orders at 0.83 K, against 1.5 K in mean field. That state isn't the collinear order that was calculated. The Curie–Weiss temperature is +0.91 K.", "The remaining notes are on the crystal's structure and ground state.", "The crystal's relaxation began in space group P6_3mc with 18 atoms in the primitive cell, and didn't keep that symmetry.", "The ground state's moments on plutonium are the spins alone, without the orbital moments that spin–orbit coupling brings. The real moments on plutonium, and their order, may be quite different, or they may vanish.", "The magnetic order is undecided, since the lowest states are too close to rank with confidence. The spins lie 7.3 Å or more apart and hardly couple, so they would be paramagnetic at all but the lowest temperatures.", "The gap depends on the order: in r²SCAN+U and on the same k-points, another state, with opposed spins and no net moment, has a gap that is 0.07 eV wider."]}, "run_times": {"this_property": ["r²SCAN+U single point, 2 runs (18 atoms, 18 k-points, spin-polarised): 73 s to 1.9 min each on 4 vCPUs (AMD EPYC).", "r²SCAN+U single point, 10 runs (36 atoms, spin-polarised): from 44 s (9 k-points) to 82 s (12 k-points) on 16 vCPUs (AMD EPYC), summing to 9.8 min.", "UppASD, classical Heisenberg Monte Carlo temperature scan with the model's ground state (2 spins and 12 couplings per cell, supercells of some thousands of spins): 39 s on 16 vCPUs (AMD EPYC).", "Together these used 3.0 vCPU-hours."]}}